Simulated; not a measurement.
{"formula": "CsNiO2", "space_group": "C2/c", "property": "band gap", "method": {"name": "HSE06, without phonons or spin–orbit coupling", "program": "dft", "known_error": "In our tests on 44 magnetic insulators of 3d metals, HSE06 missed the measured gap, mostly an edge of absorption, by 0.7 eV on average, and was usually too wide."}, "notes": ["Whether the gap is direct is judged in the zone of the magnetic cell, which is twice as large as the crystal's primitive cell and folds its bands.", "Excitations within a partly filled d shell can absorb light far below this gap.", "The remaining notes are on the crystal's structure and ground state.", "r²SCAN+U can choose the wrong magnetic order, or give one to a crystal that really has none."], "structure": {"cell": {"a": 6.927, "b": 9.902, "c": 5.341, "beta": 105.44}, "sites": [["Cs", "4e", 0, 0.3412, 0.25], ["Ni", "4a", 0, 0, 0], ["O", "8f", 0.1811, 0.0239, 0.3224]], "relaxed_in": "r²SCAN+U (U = 2.4 eV on Ni)", "starting_structure": "a calculated one from the Alexandria database"}, "values": {"band_gap_eV": 3.25, "gap_type": "indirect, but nearly direct", "least_direct_gap_eV": 3.27, "sizes_of_the_largest_moments_within_atomic_spheres_μB": {"Ni": 0.8, "O": 0.13}}, "ground_state": {"method": "r²SCAN+U", "program": "dft", "energy_above_hull_meV_per_atom": 14, "band_gap_eV": 2.03, "magnetic_order": "antiferromagnetic"}, "notes_on_the_results": {"notes": ["The remaining notes are on the crystal's structure and ground state.", "Another structure of this formula, one from Alexandria in space group C2/m, lies 10 meV per atom below the crystal."]}, "run_times": {"this_property": ["HSE06 single point with band energies (16 atoms, 3×3×3 k-mesh, bands at 8 k-points, spin-polarised): 2.9 min on 16 vCPUs (Intel Xeon)."]}}